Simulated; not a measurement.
{"kind": "a ferroelectric domain wall's energy and its barrier to moving", "material": "ZrO₂", "phase": "the polar orthorhombic phase (Pca2₁), with its long axis a, its polar and spacer layers of oxygen stacked along b, and its polar axis c. Its non-polar parent is taken as the cubic fluorite", "condition": "on its own relaxed lattice", "wall": "180° wall on (110), with the tetragonal pattern kept and the polar layers in register", "domains": "B is A under the operation (−a,b,−c) about a cation's site of the cubic fluorite. The tetragonal pattern is the oxygen columns' alternating shift along a.", "route": "As the wall moves, the threefold oxygens pass through the cations' plane, into the next tetrahedron along c.", "method": "Plane-wave PAW DFT at 0 K, with no applied field and no zero-point energy, in our DFT code, whose builds are named with the runs below. The main method is r²SCAN+rVV10, on whose forces the structures were relaxed. The periodic cell has 180 sites and two walls, and is 55 Å long. Its first two vectors are the single domain's, and its third was free. The two domains were joined at a plane and relaxed. After a first, narrower search, the learned potential PET-MAD relaxed 180 shaken or shifted copies of one wall, in 2 rounds that each began from the lowest form so far. DFT relaxed 3 forms, that of the first search included, each with the second wall made an image of the first, and the wall's energy is half of the cell's excess. A form was barred if it changed the middle of a domain, moved the wall, left over 11.5 Å with no polar row or reversed the polarisation more than once. The step is a climbing elastic band of 20 images, on which one wall moves by 3.65 Å to its next like place, everywhere at once. DFT began from a band that other functionals had found for this wall, here or in a like crystal, with steps that PET-MAD proposed. For those starts and steps, a rough term for long-range electric fields was added to the potential. r²SCAN and PBEsol each relaxed the main method's form again, on its own relaxed crystal's lattice, and its band too if that form lasted. The values in LDA and HSE06 are single points on the main method's structures, stretched to each one's own lattice, which tend to agree better than separate relaxations would. Our DFT code's energies are on a 4×3×1 k-mesh through Γ, where the relaxations had it shifted, at a cutoff of 540 eV (510 in HSE06). Its search for lower electronic states was on for each of those points, which were closed shells, without spin. A real wall moves far more easily, by small nuclei and with the help of heat.", "numerical_checks": "In a few early wurtzites and PbTiO₃, VASP's wall energies and barriers on the same structures lay within 3% of these. In 19 walls a search three times as wide changed no energy by over 0.1%, and lowered no barrier by over 3.4 mJ/m² (7%). In short cells of 17 wurtzites and PbTiO₃ the RPA's wall energies lay 3 to 14% over r²SCAN's, and its barriers within 9%. In AgI, CuI and CuBr its energies were 25 to 290% higher, and its barriers up to 41%. In nine fluorites its energies lay within 3%, but for the Pbca wall's, which were about 10 mJ/m² (35 to 71%) lower, and its barriers were up to 54% higher. In longer cells GaN's values moved by under 1%, and the energy and barrier of PbTiO₃'s 90° wall by 1.5 and 11%.", "series": ["Domain walls in ZrO₂, on its own relaxed lattice, changing the wall", "The 180° wall on (110), with the tetragonal pattern kept and the polar layers in register, moving so that the threefold oxygens pass through the cations' plane, into the next tetrahedron along c, in crystals of the fluorite family on their own lattices, changing the crystal"], "lab_check": "No measured wall energy, barrier or binding energy was found for HfO₂ or ZrO₂, so these values are unchecked. Of the first twelve 180° walls calculated in Hf₀.₅Zr₀.₅O₂, the main method's lowest is the one that is locally Pbca, which is the one that has been imaged (PMC8814215). That is a weak test, since earlier calculations agree. A preprint's line scans find more La at two of HfO₂'s walls than in the domains (arXiv:2603.15041), and our mark, set beforehand, was that La paired with a vacancy binds by over 0.05 eV at more than half of the walls. It does so at four of the six that were calculated, one of them by only 0.07 eV, and the other two give no binding, since the vacancy hops. That too is weak, as it tests only a sign, and our rule for telling a hop was settled after those runs.", "doubts": ["Some of these results are doubtful; see the notes after them."], "wall_energy_mJ_per_m2": {"r²SCAN+rVV10": 285.8, "r²SCAN": 265.9, "PBEsol": 270.2, "LDA": 286.1, "HSE06": 255.6}, "barrier_to_one_step_mJ_per_m2": {"r²SCAN+rVV10": 559.4, "r²SCAN": 561.7, "PBEsol": 511.8, "LDA": 485.8, "HSE06": 554.5}, "agreement": "The methods agree on the sign of the wall's energy, and span 11% of the largest value. The methods agree on the sign of the barrier, and span 14% of the largest value.", "frame": "The wall lies in the xy plane, with the domain A above it and B below, and a step moves it upwards, so that B grows. From the non-polar parent, A's cations are shifted against its anions towards +x, and B's towards −x, and at a 90° wall both towards +z as well. A row is a line of atoms along x.", "in_r²SCAN+rVV10": {"single_domain": {"lattice_Å": {"a": 5.271, "b": 5.06, "c": 5.083}, "change_of_polarisation_as_the_wall_passes_by_Berry_phases_µC_per_cm2": 132.8}, "expansion_across_the_wall_pm": 2, "offset_of_A's_cation_lattice_from_B's_along_x_and_y_pm": [13, -9], "rows_across_the_wall": {"columns": "element, height above the wall (Å), shift along x (Å) from the middle of its four cations in the cubic parent", "rows": ["O -9.0 0.546", "O -9.0 0.015", "O -7.1 0.012", "O -7.1 0.527", "O -5.3 0.432", "O -5.3 0.000", "O -3.5 0.015", "O -3.5 0.424", "O -1.7 -0.001", "O -1.7 0.000", "O 0.2 -0.016", "O 0.2 -0.425", "O 2.0 -0.433", "O 2.0 0.000", "O 3.8 -0.012", "O 3.8 -0.527", "O 5.6 -0.548", "O 5.6 -0.015", "O 7.5 -0.008", "O 7.5 -0.560"]}, "bonds_and_charges": {"about": "An ion's neighbours are the counter-ions within 1.27 times the mean of its three shortest bonds.", "in_a_domain": {"Zr": {"ions_by_number_of_neighbours": {"7": 4}, "shortest_mean_longest_bond_Å": [2.035, 2.16, 2.254], "least_and_most_Bader_charge": [2.69, 2.69]}, "O": {"least_and_most_Bader_charge": [-1.35, -1.34]}}, "within_2.9_Å_of_the_wall": {"Zr": {"ions_by_number_of_neighbours": {"7": 4, "8": 2}, "shortest_mean_longest_bond_Å": [2.009, 2.186, 2.44], "least_and_most_Bader_charge": [2.68, 2.7]}, "O": {"least_and_most_Bader_charge": [-1.38, -1.32]}}, "the_same_at_the_top_of_the_step": {"Zr": {"ions_by_number_of_neighbours": {"7": 4, "8": 2}, "shortest_mean_longest_bond_Å": [1.986, 2.184, 2.508], "least_and_most_Bader_charge": [2.67, 2.72]}, "O": {"least_and_most_Bader_charge": [-1.37, -1.31]}}}, "step": {"wall's_area_in_the_cell_Å2": 37.1, "images'_energies_meV": [0, 135, 631, 780, 927, 1083, 1153, 985, 521, 24, 43, 82, 628, 1143, 1296, 1258, 1253, 1252, 1250, 744, 89, 0], "share_of_the_step's_dipole_by_formal_charges": [0.0, 0.13, 0.37, 0.56, 0.57, 0.57, 0.58, 0.61, 0.65, 0.85, 0.76, 0.12, -0.09, -0.04, -0.01, -0.02, -0.04, -0.05, -0.06, 0.26, 0.73, 1.0], "furthest_move": "O, by 2.36 Å"}}, "in_r²SCAN": {"lattice_Å": {"a": 5.286, "b": 5.072, "c": 5.097}, "change_of_polarisation_as_the_wall_passes_by_Berry_phases_µC_per_cm2": 135.9}, "in_PBEsol": {"lattice_Å": {"a": 5.256, "b": 5.05, "c": 5.07}, "change_of_polarisation_as_the_wall_passes_by_Berry_phases_µC_per_cm2": 132.6}, "band_edges": {"about": "On the k-mesh, with the potentials lined up in the middles of the domains.", "r²SCAN+rVV10": {"gap_of_a_single_domain_eV": 4.44, "gap_of_the_cell_with_walls_eV": 4.452, "shifts_of_its_valence_and_conduction_edges_eV": [0.01, 0.02]}, "HSE06": {"gap_of_a_single_domain_eV": 5.567, "gap_of_the_cell_with_walls_eV": 5.58, "shifts_of_its_valence_and_conduction_edges_eV": [0.01, 0.02]}}, "structure_in_r²SCAN+rVV10": {"about": "The atoms within 5.5 Å of the plane where the domains were joined, in Å.", "cell": [[5.083, 0.0, 0.0], [0.0, 7.307, 0.0], [-0.001, -1.601, 54.79]], "atoms": ["Zr -0.041 3.410 -4.571", "Zr -0.058 7.178 -4.728", "O -0.879 5.185 -5.126", "O 1.672 5.999 -4.419", "O 1.216 1.530 -4.550", "O 3.754 1.742 -4.327", "Zr 2.566 5.526 -2.652", "Zr 2.468 1.958 -2.684", "O 1.237 3.591 -2.895", "O 3.799 3.797 -2.684", "O -0.839 6.785 -2.920", "O 1.667 7.468 -2.230", "Zr 0.069 -0.013 -0.928", "Zr -0.065 3.712 -0.897", "O -1.231 1.585 -1.160", "O 1.234 2.113 -0.665", "O 1.270 5.331 -1.060", "O 3.815 5.676 -0.765", "Zr 2.619 1.741 0.859", "Zr 2.520 5.480 0.827", "O 1.288 -0.097 0.859", "O 3.850 0.108 1.070", "O 0.842 4.222 1.095", "O 3.418 3.539 0.403", "Zr 0.062 3.828 2.904", "Zr 0.046 0.289 2.746", "O 0.884 5.821 3.300", "O 3.415 5.005 2.594", "O 1.334 1.957 2.502", "O 3.872 2.168 2.724", "Zr 2.618 5.513 4.524", "Zr 2.603 1.957 4.405", "O 1.326 3.655 4.605", "O 3.864 3.809 4.792", "O 0.795 0.861 4.728", "O 3.361 0.001 3.914"]}, "notes_on_the_results": {"doubts": ["In r²SCAN+rVV10: Even after images were added, an atom moves by over 0.45 Å between two on the band's upper part, so a hump could lie between them.", "Only the band's two ends follow the named route, as on the way its dipole runs back by up to 108% of the step's in at least one functional. So the barrier is that of carrying a row of oxygens by 2.4 Å, and isn't what limits the wall, which steps far more easily by its other route."]}, "run_times": ["r²SCAN+rVV10 relaxation of the unit cell in our DFT code, with starts or steps proposed by the learned potential PET-MAD, and its Berry phases (12 atoms): 42 s on 8 vCPUs (AMD EPYC).", "r²SCAN+rVV10 relaxations and elastic bands of a clean wall in our DFT code, with starts or steps proposed by the learned potential PET-MAD and a rough term for long-range fields (180 atoms): 9,168 s on 16 vCPUs (AMD EPYC).", "search for a wall's forms by the learned potential PET-MAD, with a rough term for long-range fields, 2 runs (180 atoms): 1,007 to 1,153 s each on 16 vCPUs (AMD EPYC).", "r²SCAN+rVV10 relaxation of a clean wall in our DFT code, with starts or steps proposed by the learned potential PET-MAD, 4 runs (180 atoms): 190 to 518 s each on 16 vCPUs (AMD EPYC, Intel Xeon).", "r²SCAN relaxation of the unit cell in our DFT code, with starts or steps proposed by the learned potential PET-MAD, and its Berry phases, 2 runs (12 atoms): 49 to 61 s each on 8 vCPUs (AMD EPYC).", "r²SCAN relaxations and elastic bands of a clean wall in our DFT code, with starts or steps proposed by the learned potential PET-MAD and a rough term for long-range fields, 2 runs (180 atoms): 14,545 to 15,677 s each on 16 vCPUs (AMD EPYC, Intel Xeon).", "r²SCAN+rVV10 elastic band of a clean wall in our DFT code, with starts or steps proposed by the learned potential PET-MAD and a rough term for long-range fields, 4 runs (180 atoms): 3,508 to 4,894 s each on 16 vCPUs (AMD EPYC, AMD EPYC 9755).", "r²SCAN+rVV10 single points in our DFT code, with a search for lower electronic states (180 atoms): 1,103 s on 16 vCPUs (Intel Xeon 6975P-C).", "LDA relaxation of the unit cell in our DFT code, with starts or steps proposed by the learned potential PET-MAD, and its Berry phases (12 atoms): 42 s on 8 vCPUs (AMD EPYC).", "LDA single points in our DFT code, with a search for lower electronic states (180 atoms): 441 s on 16 vCPUs (AMD EPYC 9755).", "HSE06 relaxation of the unit cell in our DFT code, with starts or steps proposed by the learned potential PET-MAD (12 atoms): 51 s on 8 vCPUs (AMD EPYC).", "HSE06 single points in our DFT code, with a search for lower electronic states (180 atoms): 146 s on one H100.", "r²SCAN relaxation of a clean wall in our DFT code, with starts or steps proposed by the learned potential PET-MAD, 2 runs (180 atoms): 416 to 417 s each on 16 vCPUs (AMD EPYC 9755).", "r²SCAN elastic band of a clean wall in our DFT code, with starts or steps proposed by the learned potential PET-MAD and a rough term for long-range fields, 2 runs (180 atoms): 7,332 to 10,134 s each on 16 vCPUs (AMD EPYC 9755).", "r²SCAN single points in our DFT code, with a search for lower electronic states (180 atoms): 1,862 s on 16 vCPUs (AMD EPYC 9755).", "PBEsol relaxation of the unit cell in our DFT code, with starts or steps proposed by the learned potential PET-MAD, and its Berry phases (12 atoms): 51 s on 8 vCPUs (AMD EPYC).", "PBEsol relaxations and elastic bands of a clean wall in our DFT code, with starts or steps proposed by the learned potential PET-MAD and a rough term for long-range fields (180 atoms): 13,718 s on 16 vCPUs (Intel Xeon).", "PBEsol relaxation of a clean wall in our DFT code, with starts or steps proposed by the learned potential PET-MAD, 2 runs (180 atoms): 233 to 360 s each on 16 vCPUs (AMD EPYC 9755).", "PBEsol elastic band of a clean wall in our DFT code, with starts or steps proposed by the learned potential PET-MAD and a rough term for long-range fields, 2 runs (180 atoms): 3,619 to 7,614 s each on 16 vCPUs (AMD EPYC 9755, Intel Xeon 6975P-C).", "PBEsol single points in our DFT code, with a search for lower electronic states (180 atoms): 379 s on 16 vCPUs (Intel Xeon 6975P-C)."]}